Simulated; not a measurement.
{"formula": "Na3U2TiS6", "space_group": "C2/m", "property": "orbital make-up of the electronic states", "method": {"name": "r²SCAN, with Löwdin's projections of the states", "program": "our DFT code", "known_error": "In our tests on 61 crystals, our DFT code and VASP agreed within 0.05 eV on a centre and 1 point on a share nine times in ten, but another choice of orbitals often changes a share by 10 to 60% of itself, and typically moves a centre by 0.1 eV, or by 0.3 for an early metal's d and 0.7 for a metal's p."}, "notes": ["Our DFT code projects the states on free atoms' orbitals, made orthogonal by Löwdin's method, and our own script averages over energy, so counts and shares are approximate.", "A shell's centre is the mean energy of the middle 80% of its filled states, over all its element's atoms, and its marks are the means around their 10% and 90% points. Its count includes its share of the bonds, so a formally empty shell has one too.", "Energies are from the Fermi level, and states are counted down to −12 eV, or −17 for U 6d, Ti 3d and S 3p. A shell may have gaps between its marks, so its centre is a mean and needn't be a level. Weight in a distant band can pull a mark far out, and the centre too.", "In reality the 5f states of U are much changed by spin–orbit coupling and by correlation, which are left out, so their figures are only a rough guide.", "Densities of states are of both spins, and are converged to about 5%, except beside narrow peaks and in dips. Those at the Fermi level are averaged over about 0.1 eV, so beside a steep edge they take in its tail.", "The rest of the states lies in shells that aren't named, such as most elements' outer s, or in no orbital, as between the atoms. Most metals' empty p shells aren't projected on, so their neighbours' counts and shares take in part of that weight.", "The d shell of U is wide enough to take in part of the neighbours' states, so its weight in the filled states and at the Fermi level can be too high.", "The remaining notes are on the crystal's structure and ground state.", "A partly filled 5f shell has several states in r²SCAN, and a calculation can end in one that is up to 0.1 eV per atom above the lowest, with another gap and another ranking of the magnetic orders.", "The ground state's moments on uranium are the spins alone, without the orbital moments that spin–orbit coupling brings. The real moments on uranium, and their order, may be quite different, or they may vanish.", "r²SCAN puts the filled 5f levels of uranium too high and the empty ones too low, which can close a gap, and then makes its magnetic order unreliable.", "Without a U, r²SCAN can turn an insulating sulfide or selenide with moments into a metal, as r²SCAN did GaV₄S₈ in our tests, though most such metals had no gap in HSE06 either.", "r²SCAN can give a metal moments that are too large, or that the real one lacks, and can choose the wrong order."], "caution": "The crystal's structure or ground state is in some doubt; see the notes after the results.", "values": {"filled_shells": {"U 6d": {"electrons_per_atom": 2.3, "centre_eV": null, "lower_mark_eV": null, "upper_mark_eV": -2.1}, "U 5f": {"electrons_per_atom": 3.0, "centre_eV": -0.95, "lower_mark_eV": -3.4, "upper_mark_eV": -0.2}, "Ti 3d": {"electrons_per_atom": 2.7, "centre_eV": -1.96, "lower_mark_eV": -5.7, "upper_mark_eV": -0.2}, "S 3p": {"electrons_per_atom": 4.7, "centre_eV": -3.91, "lower_mark_eV": -5.2, "upper_mark_eV": -2.9}}, "states_at_the_fermi_level_per_eV_per_atom": 0.26, "mean_states_per_eV_per_atom_in_ranges_from_the_fermi_level": {"−1.5 to 0 eV": 0.39, "−0.3 to 0 eV": 0.49, "0 to 0.3 eV": 0.23, "0 to 1.5 eV": 0.78}, "shares_at_the_fermi_level_percent": {"U 5f": 47, "Ti 3d": 30, "U 6d": 10, "S 3p": 9, "the rest": 3}, "states_at_the_fermi_level_per_eV_per_atom_of_its_element": {"U 6d": 0.16, "U 5f": 0.74, "Ti 3d": 0.94, "S 3p": 0.049}}, "structure": {"cell": {"a": 6.761, "b": 11.718, "c": 7.02, "beta": 108.73}, "sites": [["Na", "2a", 0, 0, 0], ["Na", "4g", 0, 0.3338, 0], ["U", "4h", 0, 0.1669, 0.5], ["Ti", "2d", 0, 0.5, 0.5], ["S", "4i", 0.258, 0, 0.7247], ["S", "8j", 0.2346, 0.3414, 0.7269]], "relaxed_in": "r²SCAN", "starting_structure": "a calculated one from the Alexandria database"}, "ground_state": {"method": "r²SCAN", "program": "our DFT code", "energy_above_hull_meV_per_atom": 27, "magnetic_order": "ferromagnetic", "kind_of_order_is_decided_in_this_method": false}, "notes_on_the_results": {"notes": ["Part of U 6d lies far down, among the s bands, which pull its lower mark down to −13.7 eV, and can pull its centre too, which comes out at −5.61 eV, so neither is given as a value.", "Within 1.5 eV of the Fermi level the density of states, per eV and atom and averaged over about 0.1 eV, is highest (1.75) at the upper end of that range. Unaveraged, it is under 0.002, as in a gap or a very light band, from about −2.58 to −0.98 eV.", "The remaining notes are on the crystal's structure and ground state.", "The magnetic order is undecided, since the lowest states are too close to rank with confidence."]}, "run_times": {"this_property": ["Our DFT code, r²SCAN single point with density of states (12 atoms, 294 k-points, 1,440-point k-mesh for the density of states, spin-polarised): 2.2 min on 16 vCPUs (Intel Xeon)."]}}